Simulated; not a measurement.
{"formula": "PtGa2I6Cl2", "space_group": "C2/m", "property": "relaxed structure and formation energy", "method": {"name": "r²SCAN+rVV10", "program": "our DFT code", "known_error": "On crystals of molecules or chains in our tests, it missed measured formation enthalpies by 0.07 eV per atom and volumes by 3% on average. Its competing phases and elements may have used any of our builds. Put on one zero, their energies agreed within 0.13 meV per atom in nine of ten, but about one magnetic run in fifty ended in another state."}, "notes": ["The values with spin–orbit coupling rest on a further run, with no atom moved. All the others leave it out. In our tests on six compounds, our DFT code and VASP differed by 0.01 eV per atom on average in the coupling's effect on the formation energy.", "The hull is built from a list of measured and predicted phases of these elements, in the same method. Most of those were relaxed by a learned potential and then loosely by DFT, which in a few left the potential's cell as it was.", "In our tests the cohesive energies of 22 transition metals missed by 0.4 eV per atom on average, and a compound carries its elements' errors in proportion.", "The cohesive energy is relative to free atoms, and not to free molecules.", "A label such as I1 counts that element's sites, in the structure's order.", "The formation energy is relative to fcc Pt, α-Ga, solid I₂ and Cl₂ molecules.", "Our list of phases has no other structure of this formula, so none was compared.", "With spin–orbit coupling a gap in r²SCAN+rVV10 is usually too narrow, so it needn't be nearer the real one than the gap without."], "caution": "Some of these results are doubtful; see the notes after them.", "values": {"formation_energy_eV_per_atom": -0.63, "energy_above_hull_meV_per_atom": 16, "cohesive_energy_eV_per_atom": 2.77, "band_gap_eV": 1.93, "gap_is_direct": false, "least_direct_gap_eV": 1.96, "density_g_per_cm3": 4.89, "volume_Å3_per_atom": 36.04, "magnetic_order": "none", "formation_energy_with_spin_orbit_eV_per_atom": -0.61, "band_gap_with_spin_orbit_eV": 1.78, "least_direct_gap_with_spin_orbit_eV": 1.83, "dimensions_of_bonding": 0, "is_polar": false, "nearest_neighbours_Å": {"Ga–Cl": 2.15, "Ga–I": 2.51, "Pt–I": 2.62}, "neighbours": {"Pt": "6 I (4 at 2.62 and 2 at 3.57 Å) [PtI₄ square]", "Ga": "1 Cl at 2.15 Å and 3 I (1 at 2.51 and 2 at 2.64 Å) [GaClI₃ tetrahedron, angles 89 to 117°]", "I1": "1 Ga at 2.51 Å and 1 Pt at 3.57 Å (Ga–I–Pt 161°)", "I2": "1 Pt at 2.62 Å and 1 Ga at 2.64 Å (Pt–I–Ga 90°)", "Cl": "1 Ga at 2.15 Å"}, "shortest_distances_of_other_pairs_Å": {"Pt–Ga": 3.73}, "lowest_mixture_of_other_formulas": [{"formula": "GaI3", "space_group": "P2_1/c", "share_of_atoms": 0.479, "formation_energy_eV_per_atom": -0.543, "structure_is_from": "the Materials Project"}, {"formula": "Pt7I15", "space_group": "Im-3m", "share_of_atoms": 0.273, "formation_energy_eV_per_atom": -0.19, "structure_is_from": "our own calculations"}, {"formula": "GaCl3", "space_group": "P2_1/c", "share_of_atoms": 0.242, "formation_energy_eV_per_atom": -1.366, "structure_is_by_analogy": true}, {"formula": "Pt3Ga", "space_group": "P4/mbm", "share_of_atoms": 0.005, "formation_energy_eV_per_atom": -0.482, "structure_is_from": "the Materials Project"}], "energy_above_that_mixture_meV_per_atom": 16}, "structure": {"cell": {"a": 12.936, "b": 7.909, "c": 7.755, "beta": 92.05}, "sites": [["Pt", "2a", 0, 0, 0], ["Ga", "4i", 0.2172, 0, 0.3288], ["I", "4i", 0.1605, 0, 0.6348], ["I", "8j", 0.1168, 0.2329, 0.1461], ["Cl", "4i", 0.381, 0, 0.2924]], "relaxed_in": "r²SCAN+rVV10", "before_relaxation": {"source": "a calculated one from the Open Quantum Materials Database", "space_group": "C2/m", "cell": {"a": 13.317, "b": 9.193, "c": 8.06, "beta": 95.73}, "sites": [["Pt", "2a", 0, 0, 0], ["Ga", "4i", 0.2208, 0, 0.3339], ["I", "4i", 0.1829, 0, 0.6348], ["I", "8j", 0.1156, 0.2013, 0.1515], ["Cl", "4i", 0.3785, 0, 0.2905]]}}, "notes_on_the_results": {"notes": ["DFT reaches this structure both by itself and after a learned potential has taken the relaxation's first steps. No distortion of lower symmetry was looked for, except any that an order of spins or orbitals brings, so the crystal may be unstable against one.", "Through its 6 I, Pt shares edges with 2 Ga, and corners with 2 Ga. Through its 3 I and 1 Cl, Ga shares an edge with 1 Pt, and a corner with 1 Pt.", "The strongest bonds, judged by their lengths, form separate PtGa₂I₆Cl₂ groups, and the shortest contact between those is Pt–I at 3.57 Å.", "The GaCl₃ in the mixture lies 5 meV per atom below a measured form, which is in space group C2/m (COD 8103997).", "No moments survive from a start with parallel spins.", "The band gap is indirect, from the zone-boundary point k = (0.5, 0.5, −0.5) to the zone-boundary point k = (0.5, 0.5, 0). The least direct gap lies at the zone-boundary point k = (0.5, 0.5, 0). Here k is in the reciprocal axes of the conventional cell.", "In our tests on crystals of molecules, so narrow a gap in r²SCAN+rVV10 was typically 25 to 40% narrower than HSE06's."]}, "run_times": {"relaxation_and_ground_state": ["The learned potential PET-MAD, first guess at the structure, which DFT may not use (11 atoms): 9 s on 4 vCPUs (AMD EPYC).", "Our DFT code, r²SCAN+rVV10 single point, 3 runs (11 atoms): from 4 s (18 k-points) to 11 s (24 k-points, spin-polarised) on 4 vCPUs (AMD EPYC), summing to 25 s.", "Our DFT code, r²SCAN+rVV10 relaxation, 3 runs (11 atoms): from 6 s (18 k-points, 6 steps) to 8 s (24 k-points, 8 steps) on 16 vCPUs (AMD EPYC), summing to 21 s.", "Our DFT code, r²SCAN+rVV10 relaxation (11 atoms, 18 k-points, 5 steps): 11 s on 4 vCPUs (AMD EPYC).", "Our DFT code, r²SCAN+rVV10 single point with band energies, 2 runs (11 atoms, 24 k-points): 5 s (bands at 49 k-points) and 27 s (bands at 34 k-points) on 16 vCPUs.", "Our DFT code, r²SCAN+rVV10+SOC single point with band energies, 2 runs (11 atoms, 18 k-points): 7 s (bands at 11 k-points) and 7 s (with a search for the band edges over many further k-points) on 16 vCPUs (AMD EPYC).", "Together these used 21 vCPU-minutes."]}}